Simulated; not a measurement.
{"formula": "La4SiTe3", "space_group": "I4/mmm", "property": "band gap", "method": {"name": "HSE06, without phonons or spin–orbit coupling, but for the values that name the coupling", "program": "dft", "known_error": "In our tests HSE06 closed several narrow gaps, of up to 0.3 eV, and an optical one of 0.75 eV. A zero can also be false where the real crystal has a lower symmetry."}, "notes": ["The calculation keeps the crystal's symmetry, so it could miss a gap that needs orbitals or charges to order, or atoms to pair."], "caution": "The crystal's structure or ground state is in some doubt; see the notes after the results.", "structure": {"cell": {"a": 6.413, "c": 12.847}, "sites": [["La", "4c", 0, 0.5, 0], ["La", "4e", 0, 0, 0.2351], ["Si", "2a", 0, 0, 0], ["Te", "2b", 0, 0, 0.5], ["Te", "4d", 0, 0.5, 0.25]], "relaxed_in": "r²SCAN+rVV10", "starting_structure": "a calculated one, made by putting other elements into a structure from the Materials Project or the Crystallography Open Database and relaxing it with the learned potential PET-OMat"}, "values": {"band_gap_eV": 0.0, "band_gap_with_spin_orbit_eV": 0.0}, "ground_state": {"method": "r²SCAN+rVV10", "program": "dft", "energy_above_hull_meV_per_atom": 27, "band_gap_eV": 0.0, "band_gap_with_spin_orbit_eV": 0.0, "magnetic_order": "none"}, "notes_on_the_results": {"notes": ["When HSE06 is made self-consistent with spin–orbit coupling, there is still no gap.", "The remaining notes are on the crystal's structure and ground state.", "Another structure of this formula, one built by analogy with a form of La₄GaTe₃, in space group P2/c, lies 26 meV per atom below the crystal."]}, "run_times": {"this_property": ["HSE06 single point with band energies (8 atoms, 75 k-points, bands at 8 k-points): 24 s on 16 vCPUs (AMD EPYC).", "r²SCAN+SOC single point with band energies (8 atoms, 5×5×5 k-mesh, with a search for the band edges over many further k-points): 12 s on 16 vCPUs (AMD EPYC).", "HSE06+SOC single point with band energies (8 atoms, 75 k-points, bands at 4 k-points): 2.1 min on 32 vCPUs (AMD EPYC).", "r²SCAN single point, 2 runs (8 atoms): 8 s (32 k-points) and 22 s (392 k-points) on 4 vCPUs (AMD EPYC).", "r²SCAN single point with band energies (8 atoms, 200 k-points, bands at 90 k-points): 12 s on 16 vCPUs (AMD EPYC).", "Together these used 83 vCPU-minutes."]}}